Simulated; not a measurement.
{"formula": "Mg3BiSb", "space_group": "P3m1", "property": "Mössbauer parameters", "of": {"nucleus": "121Sb"}, "method": {"name": "r²SCAN+rVV10", "program": "dft", "known_error": "In our tests its isomer shifts missed 16 measured ones by 0.5 mm/s on average, and its quadrupole couplings missed 83 measured ones of various elements, three of them Sb's, by 10% in the median."}, "notes": ["The parameters are for atoms at rest. Velocities are for the γ ray of 37.13 keV. The coupling is eQVzz, for the ground level's tabulated quadrupole moment Q of −543 mb (Stone, IAEA, INDC(NDS)-0833, 2021).", "The isomer shift is against InSb, from the density at the nucleus by a straight line that is fitted to the measured shifts of 16 sites. In our tests that line put InSb itself at +0.47 mm/s, and not at zero. How well it ranks similar crystals hasn't been tested.", "Spin–orbit coupling is left out, which can move the gradients at and beside Bi and Sb. In our tests it moved some heavy elements' by next to nothing, and Bi's in Bi₂Se₃ by over half.", "The remaining notes are on the crystal's structure and ground state.", "The ground state's two gaps alone don't show whether spin–orbit coupling has inverted the bands.", "Without spin–orbit coupling, the gap in r²SCAN+rVV10 of a compound of Pb, Bi or Po can be far wider than the real one, as it is in PbTe and Bi₂Te₃.", "With spin–orbit coupling a gap in r²SCAN+rVV10 is usually too narrow, unless the bands are inverted, so it needn't be nearer the real one than the gap without."], "structure": {"cell": {"a": 4.599, "c": 7.295}, "sites": [["Mg", "1a", 0, 0, 0], ["Mg", "1b", "1/3", "2/3", 0.2624], ["Mg", "1c", "2/3", "1/3", 0.6403], ["Bi", "1a", 0, 0, 0.412], ["Sb", "1b", "1/3", "2/3", 0.8627]], "relaxed_in": "r²SCAN+rVV10", "starting_structure": "a calculated one from the Materials Project"}, "values": {"sites": {"Sb": {"isomer_shift_mm_per_s": 1.21, "quadrupole_coupling_mm_per_s": -0.79, "Vzz_1e21_V_per_m2": 1.81, "asymmetry": 0, "Vzz_axis": "along c (towards a neighbouring Mg)"}}}, "ground_state": {"method": "r²SCAN+rVV10", "program": "dft", "energy_above_hull_meV_per_atom": 6, "magnetic_order": "none"}, "notes_on_the_results": {"notes": ["By Löwdin's projections, Sb's valence shell holds 1.81 s and 4.93 p electrons, of which the p orbital along the axis of Vzz holds 1.62 electrons, and the two across it 1.66 each on average. These counts move charge from anions to cations, so they compare only between sites with like neighbours, and to about 0.03 electron. In our tests an imbalance of under 0.2 electron followed the gradient poorly. In a few test crystals an s electron was worth about −19 mm/s of shift, and a p electron +1."]}, "run_times": {"this_property": ["r²SCAN+rVV10 single point with electric field gradients (5 atoms, 320 k-points): 12 s on 4 vCPUs (AMD EPYC).", "r²SCAN+rVV10 single point (5 atoms, 320 k-points): 12 s on 4 vCPUs (AMD EPYC).", "Together these used 96 vCPU-seconds."]}}